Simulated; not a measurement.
{"formula": "Bi2Se2S", "space_group": "Pnma", "property": "point defect", "of": {"defect": "Bi vacancy", "site": ["Bi", "4c", 0.0131, 0.25, 0.1656]}, "method": {"name": "r²SCAN+rVV10 supercell at one k-point, searched from several starting structures in PBEsol, corrected for its size, and set against HSE06's band edges", "program": "VASP 6.6.1, with our DFT code for the band edges and the permittivity, and pydefect 0.10.1 for the correction"}, "notes": ["Charges from +3 to −3 were calculated, in a supercell of 60 atoms whose images lie 11.4 Å apart. There, at one mean-value k-point, away from Γ, VASP relaxed 56 defect structures with PBEsol, and then, with r²SCAN+rVV10, the best at each charge that the defect held. A relaxation stops, often at its first step in the second functional, once it is predicted to gain under 4 meV more in the first or 8 meV in the second, and that gain is counted. One that runs out of steps may have up to 50 meV left. The size correction (after Kumagai and Oba) uses a static permittivity of 21 to 110 by axis. Of two sites it is on the one that is lowest at a charge of −3, by 0.41 eV in PBEsol. Its other charges were started only there, and on another site its levels may differ.", "At a charge of −1 or above, the vacancy's holes can bond the anions around it in many ways. So further starting structures brought those anions together, or moved one towards the empty site. The most promising new structures, if any, were also relaxed in r²SCAN+rVV10, and count where it finds them clearly lower. A still lower one isn't ruled out.", "Only the nearest neighbours are listed, so longer bonds may be left out.", "The remaining notes are on the crystal's structure and ground state.", "Without spin–orbit coupling, the gap in r²SCAN+rVV10 of a compound of Pb, Bi or Po can be far wider than the real one, as it is in PbTe and Bi₂Te₃.", "With spin–orbit coupling a gap in r²SCAN+rVV10 is usually too narrow, so it needn't be nearer the real one than the gap without."], "caution": "The crystal's structure or ground state is in some doubt; see the notes after the results.", "values": {"host_band_gap_eV": 1.54, "stable_charges": [3, 1, -3], "transition_levels": [{"charges": "+3/+1", "above_valence_band_eV": 0.42, "below_conduction_band_eV": 1.11}, {"charges": "+1/-3", "above_valence_band_eV": 0.74, "below_conduction_band_eV": 0.79}], "formation_energy_with_fermi_level_at_valence_band_top_eV": {"+3": -0.35, "+2": 0.24, "+1": 0.49, "0": 1.81, "-1": 2.16, "-3": 3.46}, "formation_energy_with_fermi_level_in_mid_gap_eV": 1.16, "growth_for_these_energies": {"favours_the_defect": "most", "chemical_potentials_from_elements_at_0_K_eV": {"Bi": -1.1}, "in_equilibrium_with": ["the phases into which the crystal would decompose, in its place", "elemental Se", "solid Bi₂Se₃ from the Materials Project"]}, "opposite_growth": {"chemical_potentials_from_elements_at_0_K_eV": {"Bi": 0.0}, "in_equilibrium_with": ["the phases into which the crystal would decompose, in its place", "elemental Bi"], "adds_to_formation_energy_eV": 1.1}}, "structure": {"cell": {"a": 11.651, "b": 4.084, "c": 11.366}, "sites": [["Bi", "4c", 0.0131, 0.25, 0.1656], ["Bi", "4c", 0.3387, 0.25, 0.9627], ["Se", "4c", 0.0526, 0.25, 0.6337], ["Se", "4c", 0.2217, 0.25, 0.2994], ["S", "4c", 0.3815, 0.25, 0.5546]], "relaxed_in": "r²SCAN+rVV10", "starting_structure": "a calculated one from the Materials Project"}, "ground_state": {"method": "r²SCAN+rVV10", "program": "our DFT code", "energy_above_hull_meV_per_atom": 9, "magnetic_order": "none"}, "notes_on_the_results": {"notes": ["Aligned by the mean electrostatic potential, HSE06's valence-band top lies 0.21 eV below r²SCAN+rVV10's, and its conduction-band bottom 0.07 eV above r²SCAN+rVV10's, whose gap is 1.26 eV with the supercell's settings. These values leave out spin–orbit coupling, which narrows the ground state's gap by 0.47 eV. Unless it is said below, a deep level stays put while those edges move, so its depth changes by that edge's shift.", "The level (+3/+1) takes more than one electron at once (negative U), and there the charge +2 lies 0.17 eV higher. The level (+1/−3) takes more than one electron at once (negative U), and there the charge 0 lies 0.57 eV higher, −1 lies 0.18 eV higher and −2 lies 0.72 eV higher by a hydrogen-like estimate.", "At a charge of −3, its 3 nearest S (at first 2.70 to 2.93 Å away) move by up to 0.4 Å outwards and 0.2 Å inwards, and its 3 nearest Se (at first 2.87 to 3.16 Å away) move by under 0.05 Å on average. At a charge of +1, one S atom nearby moves 2.5 Å, into the empty site, and then has 1 S at 2.05 Å and 1 Se at 2.26 Å. At a charge of +3, one Se atom nearby moves 2.3 Å, into the empty site, and then has 2 S at 2.27 Å, and 4 atoms have between them formed 1 S–S bond of 2.08 Å and 2 S–Se bonds of 2.27 Å.", "At a charge of −1 it or the atoms near it can rearrange, but the best such structure that was found misses being stable by 0.18 eV where it comes nearest: its 3 nearest S (at first 2.70 to 2.93 Å away) move by up to 0.4 Å outwards and 0.7 Å inwards, and its 3 nearest Se (at first 2.87 to 3.16 Å away) move by under 0.05 Å on average, and two S have formed a bond of 2.07 Å.", "These energies put the crystal 8 meV per atom above its competing phases of other formulas, which is within the functional's error, so it is taken as level with them, which narrows the chemical potentials' range or fixes them.", "At a charge of +3 the defect can capture an electron from the conduction-band bottom, which frees 0.94 eV. Its luminescence isn't settled, since with the atoms held the charge of +2 didn't stay on the defect, so these numbers are only for information. The atoms then rearrange, by 26.4 amu^½ Å in mass-weighted distance, and give 1.07 eV to phonons, which is more than that, so it gives off no light. Of that relaxation, 0.08 eV is the correction for the cell's size, mostly for the ions' polarisation beyond it. The motion and its forces are only those within the cell. An atom moves by 1.5 Å or more, so that distance is too long if a like site lies nearer. By the forces that set off that motion, the phonons' mean energy is 3 meV, and so the Huang–Rhys factor is 316. The two states' parabolas cross 0.00 eV up, which is the classical barrier to capture without light. Any error in HSE06's gap passes into these energies. This capture is at the level (+3/+2), 0.59 eV above the valence-band top and 0.94 eV below the conduction-band bottom. That isn't among the levels above, since the state at a charge of +2 misses being stable by 0.17 eV where it comes nearest. In that state, with one unpaired electron and 33% of the atoms' spin on one S, one S atom nearby moves 2.7 Å, into the empty site, and then has 1 S at 2.01 Å and 1 Se at 2.22 Å.", "With the Fermi level less than 0.12 eV above the valence-band top, or less than 0.38 eV below the conduction-band bottom, its energy is below zero, so it would form until it had pushed the Fermi level back.", "The remaining notes are on the crystal's structure and ground state.", "The crystal lies 9 meV per atom above another structure of this formula, one built by analogy with a form of Bi₂Te₂S, in space group R-3m.", "The ground state's band edges weren't searched for again with spin–orbit coupling, so its gap with that may be too wide."], "on_the_method": {"known_error": "This sort of defect wasn't checked systematically, but donors' levels deeper than 0.1 eV were 0.4 eV from measured ones on average, and anion vacancies' 0.6 eV; formation energies were 0.5 eV off for Schottky and Frenkel pairs, nearly all in halides, and a like calculation of neutral oxygen vacancies was 0.8 eV off."}}, "run_times": {"this_property": ["Our DFT code, r²SCAN single point, 2 runs (20 atoms): 18 s (20 k-points) and 24 s (84 k-points) on 4 vCPUs.", "Our DFT code, r²SCAN single point with band energies, 3 runs (20 atoms, 20 k-points): from 26 s (bands at 24 k-points) to 33 s (bands at 18 k-points) on 4 vCPUs (Intel Xeon), summing to 91 s.", "Our DFT code, HSE06 single point with band energies (20 atoms, 32 k-points, bands at 4 k-points): 3.4 min on 32 vCPUs (AMD EPYC).", "Our DFT code, r²SCAN single point with band energies (20 atoms, 63 k-points, bands at 4 k-points): 36 s on 4 vCPUs (AMD EPYC).", "Our DFT code, r²SCAN DFPT Γ-point phonons, permittivity and Born charges with their ground state (20 atoms, 40 k-points, further k-points of its own for the field's response): 3.8 min on 16 vCPUs (AMD EPYC).", "pydefect, finite-size charge corrections, 64 runs: 2 to 4 s each on 4 vCPUs, summing to 2.9 min.", "Its runs, timed or not, include those on the perfect crystal, and any on an element, but not those behind its hull of competing phases."]}}